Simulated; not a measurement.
{"formula": "Hg6Si2O7", "space_group": "C2/m", "property": "effective masses", "method": {"name": "r²SCAN without spin–orbit coupling or phonons, as the bare bands' conductivity masses, averaged over each edge's carriers at 300 K", "program": "The DFT code and BoltzTraP2 26.3.1", "known_error": "In our tests against HSE06 with spin–orbit coupling, r²SCAN's mean masses were 8% off for the electrons of 12 semiconductors and 13% off for the holes of nine, which were mostly too light."}, "notes": ["A carrier's mass is the harmonic mean over directions.", "The distance to the next band is the least at one k-point, among the states within 0.1 eV of the edge.", "Spin–orbit coupling on its heavy atoms can change the masses markedly.", "Values are capped at 50 mₑ. A heavier mass is only rough, and the interpolation's noise can make it far too light.", "Coordinates of k are in the reciprocal axes of the conventional cell.", "The remaining notes are on the crystal's structure and ground state.", "The gap in r²SCAN is typically 20 to 30% too narrow, by our tests."], "values": {"electron_mass_mₑ": 0.88, "electron_masses_by_direction_mₑ": {"at 29° from [101]": 0.67, "along b": 0.75, "at 9° from [10−1]": 1.7}, "electron_density_of_states_mass_mₑ": 1.3, "effective_density_of_conduction_states_at_300_K_per_cm3": 3.9e+19, "conduction_bottom_at": "near k = (0.56, 0, 0.17)", "distance_to_the_next_conduction_band_eV": 0.81, "hole_mass_mₑ": 0.89, "hole_masses_by_direction_mₑ": {"along c": 0.4, "along b": 1.2, "normal to the bc plane": "over 50"}, "hole_density_of_states_mass_mₑ": 2.7, "effective_density_of_valence_states_at_300_K_per_cm3": 1.1e+20, "valence_top_at": "zone-boundary point k = (0.5, 0.5, 0)", "distance_to_the_next_valence_band_eV": 0.35}, "structure": {"cell": {"a": 11.818, "b": 7.634, "c": 6.1, "beta": 111.57}, "sites": [["Hg", "4i", 0.3853, 0, 0.9528], ["Hg", "8j", 0.116, 0.26, 0.5831], ["Si", "4i", 0.1474, 0, 0.1031], ["O", "2a", 0, 0, 0], ["O", "4i", 0.1944, 0, 0.8805], ["O", "8j", 0.1937, 0.1766, 0.262]], "relaxed_in": "r²SCAN", "starting_structure": "a measured one from the Crystallography Open Database"}, "ground_state": {"method": "r²SCAN", "program": "dft", "energy_above_hull_meV_per_atom": 0, "magnetic_order": "none"}, "notes_on_the_results": {"notes": ["Holes, whose edge lies at the zone-boundary point k = (0.5, 0.5, 0): 0.40 mₑ along c, 1.18 along b and 54 normal to the bc plane, with a harmonic mean of 0.89. Their density-of-states mass, with all bands and valleys, is 2.66 mₑ. At the edge's own wavevector, the next band lies 0.96 eV lower. Among the states within 0.1 eV of the edge, that vertical distance falls to about 0.35 eV."]}, "run_times": {"this_property": ["r²SCAN single point with band energies, 6 runs (15 atoms, 36 k-points): from 9 s (bands at 67 k-points) to 17 s (bands at 275 k-points) on 16 vCPUs (AMD EPYC), summing to 83 s.", "r²SCAN single point with band energies (15 atoms, 36 k-points, bands at 1 k-point): 18 s on 4 vCPUs (AMD EPYC).", "BoltzTraP2, band interpolation and Boltzmann transport (15 atoms, 3 bands, 614 irreducible k-points): 27 s on 4 vCPUs (AMD EPYC).", "Together these used 25 vCPU-minutes."]}}